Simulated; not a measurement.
{"formula": "MnIn2O5", "space_group": "Pnma", "property": "magnetic ground state among collinear orders", "method": {"name": "r²SCAN+U (U = 1.7 eV on Mn)", "program": "dft", "known_error": "On oxides and halides with a U in our tests, it told rightly whether a magnet has a net moment or is an antiferromagnet in 158 of 184, missed measured ordered moments by 0.3 μB on average, and gave an order to 10 of 11 that really have none. Its competing phases and elements may have used any of our builds. Put on one zero, their energies agreed within 0.13 meV per atom in nine of ten, but about one magnetic run in fifty ended in another state."}, "notes": ["The moments are spins alone, and a site's is that within a sphere whose radius is about 0.4 of its atom's shortest bond.", "A label such as O4 counts that element's sites, in the structure's order.", "In our tests on oxides, the gap in r²SCAN with a U missed measured ones by 0.5 eV on average, and was about as often too wide as too narrow."], "caution": "Some of these results are doubtful; see the notes after them.", "structure": {"cell": {"a": 7.084, "b": 3.539, "c": 14.528}, "sites": [["Mn", "4c", 0.0968, 0.25, 0.0712], ["In", "4c", 0.0991, 0.25, 0.4165], ["In", "4c", 0.177, 0.25, 0.7562], ["O", "4c", 0.238, 0.25, 0.1757], ["O", "4c", 0.3379, 0.25, 0.0043], ["O", "4c", 0.3751, 0.25, 0.3509], ["O", "4c", 0.432, 0.25, 0.5452], ["O", "4c", 0.4383, 0.25, 0.8264]], "relaxed_in": "r²SCAN+U (U = 1.7 eV on Mn)", "starting_structure": "a calculated one from the Alexandria database"}, "values": {"magnetic_order": "antiferromagnetic", "kind_of_order_is_decided_in_this_method": true, "net_moment_μB_per_formula_unit": 0.0, "site_moments_μB": {"Mn": [2.54, -2.54], "O4": [0.04, -0.04]}, "list_of_orders": [{"order": "the ground state's order (spins opposed in all of the Mn–Mn pairs at 3.06 Å, none at 3.54 Å and all at 6.28 Å)", "energy_meV_per_magnetic_atom": -3.4}, {"order": "spins opposed in all of the Mn–Mn pairs at 3.06 Å, none at 3.54 Å and half at 6.28 Å", "energy_meV_per_magnetic_atom": -3.3}, {"order": "spins opposed in all of the Mn–Mn pairs at 3.06 Å, none at 3.54 Å and none at 6.28 Å", "energy_meV_per_magnetic_atom": -2.7}, {"order": "spins opposed in half of the Mn–Mn pairs at 3.06 Å, none at 3.54 Å and half at 6.28 Å", "energy_meV_per_magnetic_atom": -1.5}, {"order": "parallel spins", "energy_meV_per_magnetic_atom": 0}, {"order": "spins opposed in half of the Mn–Mn pairs at 3.06 Å, all at 3.54 Å and half at 6.28 Å", "energy_meV_per_magnetic_atom": 13.9}]}, "ground_state": {"method": "r²SCAN+U", "program": "dft", "energy_above_hull_meV_per_atom": 36}, "notes_on_the_results": {"notes": ["By their coarse meshes of k-points, the list's energies can be several meV off.", "Spins are opposed in all of the Mn–Mn pairs at 3.05 Å and in none at 3.54 Å. The spins form alternating (001) layers, 2.1 to 5.2 Å apart. The pairs that O bridges at over 140° are Mn–O–Mn at 3.54 Å (153°), all parallel.", "This is the lowest state found from 11 collinear starts. The list's distances and energies, per Mn, are from rougher runs with fewer k-points, on the structure relaxed from parallel spins. With the two compared states relaxed and with the full k-points, this state lies 4.6 meV per Mn below parallel spins. The list leaves out further states, from +0.1 up."]}}